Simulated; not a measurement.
{"formula": "Y5Pd2Au", "space_group": "I4/mcm", "property": "orbital make-up of the electronic states", "method": {"name": "r²SCAN, with Löwdin's projections of the states", "program": "our DFT code", "known_error": "In our tests on 61 crystals, our DFT code and VASP agreed within 0.05 eV on a centre and 1 point on a share nine times in ten, but another choice of orbitals often changes a share by 10 to 60% of itself, and typically moves a centre by 0.1 eV, or by 0.3 for an early metal's d and 0.7 for a metal's p."}, "notes": ["Our DFT code projects the states on free atoms' orbitals, made orthogonal by Löwdin's method, and our own script averages over energy, so counts and shares are approximate.", "A shell's centre is the mean energy of the middle 80% of its filled states, over all its element's atoms, and its marks are the means around their 10% and 90% points. Its count includes its share of the bonds, so a formally empty shell has one too.", "Energies are from the Fermi level, and states are counted down to −12 eV, or −17 for Y 4d. A shell may have gaps between its marks, so its centre is a mean and needn't be a level. Weight in a distant band can pull a mark far out, and the centre too.", "Densities of states are of both spins, and are converged to about 5%, except beside narrow peaks and in dips. Those at the Fermi level are averaged over about 0.1 eV, so beside a steep edge they take in its tail.", "The rest of the states lies in shells that aren't named, such as most elements' outer s, or in no orbital, as between the atoms. Most metals' empty p shells aren't projected on, so their neighbours' counts and shares take in part of that weight.", "The d shell of Y is wide enough to take in part of the neighbours' states, so its weight in the filled states and at the Fermi level can be too high.", "These states are calculated without spin–orbit coupling, which would split Au 5d."], "caution": "The crystal's structure or ground state is in some doubt; see the notes after the results.", "structure": {"cell": {"a": 7.736, "c": 13.31}, "sites": [["Y", "4c", 0, 0, 0], ["Y", "16l", 0.1624, 0.6624, 0.144], ["Pd", "8h", 0.3673, 0.8673, 0], ["Au", "4a", 0, 0, 0.25]], "relaxed_in": "r²SCAN", "starting_structure": "a calculated one from the Alexandria database"}, "values": {"filled_shells": {"Y 4d": {"electrons_per_atom": 2.0, "centre_eV": -1.86, "lower_mark_eV": -4.5, "upper_mark_eV": -0.2}, "Pd 4d": {"electrons_per_atom": 9.3, "centre_eV": -3.75, "lower_mark_eV": -4.4, "upper_mark_eV": -3.0}, "Au 5d": {"electrons_per_atom": 9.6, "centre_eV": -4.86, "lower_mark_eV": -5.0, "upper_mark_eV": -4.5}}, "states_at_the_fermi_level_per_eV_per_atom": 0.86, "mean_states_per_eV_per_atom_in_ranges_from_the_fermi_level": {"−1.5 to 0 eV": 0.63, "−0.3 to 0 eV": 0.82, "0 to 0.3 eV": 1.06, "0 to 1.5 eV": 1.25}, "shares_at_the_fermi_level_percent": {"Y 4d": 77, "Pd 4d": 4, "Au 5d": 1, "the rest": 18}, "states_at_the_fermi_level_per_eV_per_atom_of_its_element": {"Y 4d": 1.05, "Pd 4d": 0.13, "Au 5d": 0.094}}, "ground_state": {"method": "r²SCAN", "program": "our DFT code", "energy_above_hull_meV_per_atom": 37, "magnetic_order": "ferromagnetic", "kind_of_order_is_decided_in_this_method": false}, "notes_on_the_results": {"notes": ["Within 1.5 eV of the Fermi level the density of states, per eV and atom and averaged over about 0.1 eV, is highest (1.57) at +1.20 eV. Within 1.5 eV of the Fermi level it is lowest (0.38) at the lower end of that range.", "The remaining notes are on the crystal's structure and ground state.", "The magnetic order is undecided, since the lowest states are too close to rank with confidence. DFT often gives a metal weak moments that the real one lacks, so this one's may not be real."]}, "run_times": {"this_property": ["Our DFT code, r²SCAN single point with density of states (16 atoms, 6×6×6 k-mesh, 10×10×10 k-mesh for the density of states, spin-polarised): 86 s on 16 vCPUs (AMD EPYC)."]}}